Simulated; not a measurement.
{"formula": "Ac2SnS5", "space_group": "Pbam", "property": "relaxed structure and formation energy", "method": {"name": "r²SCAN", "program": "dft", "known_error": "On compounds other than oxides and halides in our tests, it missed measured formation enthalpies by 0.06 eV per atom and volumes by 1.6% on average."}, "notes": ["A learned potential took the relaxation's first steps, and DFT finished it. No distortion of lower symmetry was looked for, except any that an order of spins or orbitals brings, so the crystal may be unstable against one.", "The values with spin–orbit coupling rest on a further run, with no atom moved. All the others leave it out.", "The hull is built from a list of measured and predicted phases of these elements, in the same method. Most of those were relaxed by a learned potential and then loosely by DFT, which in a few left the potential's cell as it was.", "A label such as S1 counts that element's sites, in the structure's order.", "The formation energy is relative to fcc Ac, grey Sn and orthorhombic S₈.", "Our list of phases has no other structure of this formula, so none was compared.", "Actinium has no stable isotope, so this crystal is radioactive."], "caution": "Some of these results are doubtful; see the notes after them.", "values": {"formation_energy_eV_per_atom": -1.798, "energy_above_hull_meV_per_atom": 0, "cohesive_energy_eV_per_atom": 4.93, "band_gap_eV": 0.19, "gap_is_direct": false, "least_direct_gap_eV": 0.29, "density_g_per_cm3": 6.21, "volume_Å3_per_atom": 24.51, "magnetic_order": "none", "formation_energy_with_spin_orbit_eV_per_atom": -1.792, "band_gap_with_spin_orbit_eV": 0.19, "least_direct_gap_with_spin_orbit_eV": 0.29, "dimensions_of_bonding": 3, "is_polar": false, "nearest_neighbours_Å": {"Sn–S": 2.56, "Ac–S": 2.93}, "neighbours": {"Ac": "9 S at 2.93 to 3.49 Å", "Sn": "6 S (2 at 2.56 and 4 at 2.67 Å) [SnS₆ octahedron, angles 79 to 101°]", "S1": "4 Ac at 2.93 Å", "S2": "2 Sn at 2.67 Å (101° apart) and 3 Ac (1 at 3.20, 1 at 3.31 and 1 at 3.49 Å)", "S3": "1 Sn at 2.56 Å and 4 Ac at 3.12 Å"}, "lowest_mixture_of_other_formulas": [{"formula": "Ac6Sn3S14", "space_group": "P3", "share_of_atoms": 0.719, "formation_energy_eV_per_atom": -1.849, "structure_is_from": "Alexandria"}, {"formula": "AcS2", "space_group": "Pnma", "share_of_atoms": 0.188, "formation_energy_eV_per_atom": -2.175, "structure_is_by_analogy": true}, {"formula": "SnS2", "space_group": "P-3m1", "share_of_atoms": 0.094, "formation_energy_eV_per_atom": -0.492, "structure_is_from": "the Materials Project"}], "energy_above_that_mixture_meV_per_atom": -16}, "structure": {"cell": {"a": 8.215, "b": 11.582, "c": 4.122}, "sites": [["Ac", "4g", 0.0831, 0.3307, 0], ["Sn", "2b", 0, 0, 0.5], ["S", "2d", 0, 0.5, 0.5], ["S", "4g", 0.1849, 0.0644, 0], ["S", "4h", 0.1343, 0.8005, 0.5]], "relaxed_in": "r²SCAN", "before_relaxation": {"source": "a calculated one from the Alexandria database", "space_group": "Pbam", "cell": {"a": 8.168, "b": 11.608, "c": 4.144}, "sites": [["Ac", "4g", 0.082, 0.3306, 0], ["Sn", "2b", 0, 0, 0.5], ["S", "2d", 0, 0.5, 0.5], ["S", "4g", 0.188, 0.064, 0], ["S", "4h", 0.1359, 0.7984, 0.5]]}}, "notes_on_the_results": {"notes": ["With a gap as narrow as this crystal's, r²SCAN can put the wrong valley lowest, as it does in Ge.", "Through its 9 S, Ac shares faces with 5 Ac, edges with 4 Sn, and corners with 8 Ac and 2 Sn. Through its 6 S, Sn shares edges with 8 Ac and 2 Sn, and corners with 4 Ac.", "The relaxed crystal is itself among the listed phases, one built by analogy with a form of La₂SnS₅.", "No moments survive from a start with parallel spins.", "The band gap is indirect, from a point near k = (0, 0, 0.13) to Γ. At their nearest, the two edges' k-points lie 0.20 Å⁻¹ apart. The least direct gap lies at Γ. Here k is in the reciprocal axes of the conventional cell.", "Spin–orbit coupling changes the gap by at most a third, and on average narrows the direct gaps by under a third of the least one, so the bands are taken not to be inverted by it.", "In r²SCAN, a gap as narrow as this crystal's is often half the real one, or less."]}, "run_times": {"relaxation_and_ground_state": ["The learned potential PET-MAD, first guess at the structure, which DFT may not use (16 atoms): 16 s on 4 vCPUs (AMD EPYC).", "r²SCAN single point, 6 runs (16 atoms): from 19 s (36 k-points, light settings) to 65 s (30 k-points, spin-polarised) on 4 vCPUs (Intel Xeon), summing to 4.4 min.", "r²SCAN relaxation (16 atoms, 120 k-points, 7 steps): 49 s on 16 vCPUs (AMD EPYC).", "r²SCAN single point with band energies (16 atoms, 60 k-points, bands at 96 k-points): 14 s on 16 vCPUs (AMD EPYC).", "r²SCAN single point with band energies, 2 runs (16 atoms, 60 k-points): 42 s (bands at 7 k-points) and 46 s (bands at 11 k-points) on 4 vCPUs (Intel Xeon).", "r²SCAN+SOC single point with band energies, 2 runs (16 atoms, 36 k-points): 2.3 min (bands at 12 k-points) and 12 min (with a search for the band edges over many further k-points) on 16 vCPUs (Intel Xeon).", "Together these used 4.4 vCPU-hours."]}}